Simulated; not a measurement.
{"formula": "Sr2La2CuMnO8", "space_group": "Pmmm", "property": "orbital make-up of the electronic states", "method": {"name": "r²SCAN+U (U = 3 eV on Cu and 1.7 eV on Mn), with Löwdin's projections of the states", "program": "our DFT code", "known_error": "In our tests on eleven compounds of Cr to Ni, VASP's U, which acts on other orbitals than our DFT code's, gave the d states 1 to 9 points more of the valence edge, in one made the lowest empty state another band's, and moved the d states' centre up by up to 0.4 eV and the anion's p down by up to 0.6 in the five where those were compared, while another choice of orbitals often changes a share by 10 to 60% of itself."}, "notes": ["Our DFT code projects the states on free atoms' orbitals, made orthogonal by Löwdin's method, and our own script averages over energy, so counts and shares are approximate.", "A shell's centre is the mean energy of the middle 80% of its filled states, over all its element's atoms, and its marks are the means around their 10% and 90% points. Its count includes its share of the bonds, so a formally empty shell has one too.", "What a shell has below the lowest energy that is counted, as in the 2s bands of N, O and F, is left out, so its count can be short.", "Energies are from the Fermi level, and states are counted down to −12 eV. A shell may have gaps between its marks, so its centre is a mean and needn't be a level. Weight in a distant band can pull a mark far out, and the centre too.", "The U lowers the filled states of the shell that it acts on and raises the empty ones, so these figures depend on its size.", "Densities of states are of both spins, and are converged to about 5%, except beside narrow peaks and in dips. Those at the Fermi level are averaged over about 0.1 eV, so beside a steep edge they take in its tail.", "The rest of the states lies in shells that aren't named, such as most elements' outer s, or in no orbital, as between the atoms. Most metals' empty p shells aren't projected on, so their neighbours' counts and shares take in part of that weight.", "The empty d shell of Sr is projected on for the shares, and not for the counts.", "The d shells of Sr and La are wide enough to take in part of the neighbours' states, so their weight in the filled states and at the Fermi level can be too high.", "The f shell of La is empty in the free atom, so its count is mixed in from other states, and its weight in the filled states and at the Fermi level depends much on the projection.", "The remaining notes are on the crystal's structure and ground state.", "r²SCAN+U can choose the wrong magnetic order, or give one to a crystal that really has none.", "With a U, an order of the d orbitals can distort a crystal far more than it really does."], "caution": "The crystal's structure or ground state is in some doubt; see the notes after the results.", "values": {"filled_shells": {"La 5d": {"electrons_per_atom": 1.2, "centre_eV": -3.75, "lower_mark_eV": -5.9, "upper_mark_eV": -2.5}, "La 4f": {"electrons_per_atom": 0.2, "centre_eV": -2.96, "lower_mark_eV": -5.1, "upper_mark_eV": -2.0}, "Cu 3d": {"electrons_per_atom": 9.0, "centre_eV": -5.06, "lower_mark_eV": -6.8, "upper_mark_eV": -2.3}, "Mn 3d": {"electrons_per_atom": 4.9, "centre_eV": -4.47, "lower_mark_eV": -6.2, "upper_mark_eV": -1.5}, "O 2p": {"electrons_per_atom": 5.0, "centre_eV": -3.33, "lower_mark_eV": -5.8, "upper_mark_eV": -1.9}}, "states_at_the_fermi_level_per_eV_per_atom": 0.06, "mean_states_per_eV_per_atom_in_ranges_from_the_fermi_level": {"−1.5 to 0 eV": 0.085, "−0.3 to 0 eV": 0.058, "0 to 0.3 eV": 0.068, "0 to 1.5 eV": 0.12}, "shares_at_the_fermi_level_percent": {"O 2p": 42, "Mn 3d": 31, "Cu 3d": 17, "La 5d": 2, "Sr 4d": 1, "La 4f": 1, "the rest": 6}, "states_at_the_fermi_level_per_eV_per_atom_of_its_element": {"Sr 4d": 0.003, "La 5d": 0.009, "La 4f": 0.003, "Cu 3d": 0.14, "Mn 3d": 0.26, "O 2p": 0.044}}, "structure": {"cell": {"a": 3.843, "b": 3.892, "c": 12.386}, "sites": [["Sr", "2q", 0, 0, 0.3625], ["La", "2t", 0.5, 0.5, 0.1427], ["Cu", "1a", 0, 0, 0], ["Mn", "1h", 0.5, 0.5, 0.5], ["O", "1b", 0.5, 0, 0], ["O", "1d", 0.5, 0, 0.5], ["O", "1e", 0, 0.5, 0], ["O", "1g", 0, 0.5, 0.5], ["O", "2q", 0, 0, 0.1667], ["O", "2t", 0.5, 0.5, 0.3326]], "relaxed_in": "r²SCAN+U (U = 3 eV on Cu and 1.7 eV on Mn)", "starting_structure": "a calculated one from the Alexandria database"}, "ground_state": {"method": "r²SCAN+U", "program": "our DFT code", "energy_above_hull_meV_per_atom": 59, "magnetic_order": "antiferromagnetic"}, "notes_on_the_results": {"notes": ["Within 1.5 eV of the Fermi level the density of states, per eV and atom and averaged over about 0.1 eV, is highest (0.28) at the lower end of that range. Within 1.5 eV of the Fermi level it is lowest (0.054) at −0.30 eV.", "The remaining notes are on the crystal's structure and ground state.", "The crystal's structure is within 0.1 Å of space group P4/mmm.", "The crystal's relaxation began in space group P4/mmm with 14 atoms in the primitive cell, and didn't keep that symmetry.", "The electrons with a U may settle in several states, and this is the lowest that a search found in this cell.", "The crystal comes out as a metal with its U, which suits insulators: a U favours moments, and an order of charges or orbitals that would open a gap can be missed."]}, "run_times": {"this_property": ["Our DFT code, r²SCAN+U single point with density of states, 2 runs (56 atoms, 135 k-points, 459-point k-mesh for the density of states, spin-polarised): 17 to 18 min each on 16 vCPUs (Intel Xeon).", "Of these, the runs added for the analysis of the shells (methods run: r²SCAN+U) used 4.7 vCPU-hours.", "Of these, the runs added for the analysis of the Fermi level (methods run: r²SCAN+U) used 4.5 vCPU-hours.", "A calculation may also rest on runs that weren't added for it."]}}